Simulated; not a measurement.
{"reaction": "SeEt2 + H2O → SeEt(OH) + C2H6", "what": "Exchange of Et in diethylselenium with H2O, in the gas", "ligands": {"Et": "ethyl", "OH": "hydroxo"}, "about": "Each species is calculated as one uncharged molecule in vacuum, in its lowest form found, whatever its form in a real solid, liquid or vapour. Molecules are chosen to fill series, and some have never been made.", "series": ["Exchange of Et in MEt2 with H2O, in the gas", "Exchange of X in SeX2 with H2O, in the gas", "Exchange of Et in SeEt2 with a co-reactant, in the gas"], "method": {"program": "The DFT code, in Gaussian basis sets, with all electrons and scalar relativity (X2C).", "structures": "Shapes, conformers and spins were searched with the learned potential OrbMol-v2. The lowest few of each spin were then relaxed in PBE0-D3(BJ), which also gave the harmonic vibrations. That used x2c-TZVPPall on C and H, and the energies' basis on other atoms.", "energies": "Single points on those structures, each with a search for lower electronic states, in x2c-TZVPPall (quadruple zeta from K on) with added diffuse functions, and with no counterpoise correction. Open shells are unrestricted, and so is a singlet where that lowers it. Each species has the spin that is lowest in ωB97M-V, which is the main method. ωB97M(2) is a double hybrid.", "CCSD(T)": "On restricted Hartree–Fock orbitals, in x2c-TZVPPall, plus MP2's change on going to x2c-QZVPPall with added diffuse functions. Hf to Hg instead have cc-pwCVTZ-PP and cc-pwCVQZ-PP, with core potentials. The valence is correlated, with any shells just under it, and the rest is frozen. It isn't extrapolated to a complete basis.", "thermal_terms": "An ideal gas at 1 bar, of rigid rotors with PBE0-D3(BJ)'s unscaled harmonic vibrations. The entropy of modes under about 100 cm⁻¹ is damped by Grimme's formula. Only one conformer counts, so entropies and free energies of floppy molecules are rough. All the methods share these terms, and the spin–orbit shift.", "charges_and_bond_orders": "Intrinsic charges and spin populations come from the DFT code's own form of intrinsic atomic orbitals, and bond orders are Wiberg–Mayer indices in similar orbitals.", "spin_orbit_coupling": "Only degenerate radicals' first-order lowering is counted, from their PBE0 orbitals, or for a free atom from the DFT code's built-in PBE atom."}, "check_against_measurements": "This reaction counts as unchecked, as the check had too few cases like it. On 30 measured exchange enthalpies (nearly all the mean, per ligand, of replacing all of a centre's halides, methyls or hydrides with HF or water), ωB97M-V is off by a mean of 5 kJ/mol (11%), and passes the marks that were set beforehand.", "check_of_the_search": "Of 139 random reactions that were searched again, with 2.5 times the effort and other random starts, 0 of 263 species and 2 of 32 saddles came out over 4 kJ/mol lower. The largest fall in a barrier was 41 kJ/mol (13%). The reaction enthalpies moved by a mean of 0.1 kJ/mol (0.04%). That leaves out 1 whose repeat hadn't ended.", "products_less_reactants": {"enthalpy_at_298_K_kJ_per_mol": {"ωB97M-V": 56.3, "PBE0-D3(BJ)": 60.4, "r²SCAN-D4": 53.9, "ωB97M(2)": 57.8, "CCSD(T)": 65.4}, "agreement": "The 5 values agree on its sign. They span 11 kJ/mol, or 20% of ωB97M-V's.", "its_parts_kJ_per_mol": {"ωB97M-V electronic energy": 56.6, "spin–orbit shift": 0.0, "PBE0-D3(BJ) zero-point energy": 2.2, "heating to 298 K": -2.5}, "PBE0-D3(BJ)_entropy_at_298_K_J_per_mol_K": 12, "ωB97M-V_Gibbs_energy_at_1_bar_kJ_per_mol": {"298 K": 53, "500 K": 50, "700 K": 48}, "D3(BJ)_dispersion's_part_of_PBE0's_value_kJ_per_mol": 7.0}, "barrier": {"path": "One step, in the reactant's spin, in which one molecule of the co-reactant binds to the centre, and passes a hydrogen to the leaving ligand's donor atom. No other mechanism was searched, and one may be faster. Any complex of the two reactants isn't calculated here. Where a Lewis acid meets a base such as NH3 or H2O, the barrier from their complex can be higher by 100 kJ/mol or more.", "search": "It's the lowest found in 24 tries with the learned potential OrbMol-v2, refined in PBE0-D3(BJ). Only the potential's own saddle, which lies close by, was followed downhill to both sides.", "check_against_measurements": "This kind of step is unchecked, as the check had no such case. A check on 9 measured activation energies (of β-hydride elimination from alkyls of B, Al and Ga, and of the decay of SiH4, Si2H6 and GeH4) missed its marks, as only 5 gave a saddle in PBE0. With ωB97M-V added for such saddles, 9 of the same cases give one, and ωB97M-V is off by a mean of 10 kJ/mol (6.3%), and most on Si2H6, whose saddle lies under its products. Its changes between like molecules are 83% off, and too few are clear for a verdict.", "from_the_separate_reactants_to_the_saddle_without_tunnelling": {"enthalpy_at_298_K_kJ_per_mol": {"ωB97M-V": 356.0, "PBE0-D3(BJ)": 338.7, "r²SCAN-D4": 319.5, "ωB97M(2)": 360.1, "CCSD(T)": 363.0}, "agreement": "The 5 values agree on its sign. They span 44 kJ/mol, or 12% of ωB97M-V's.", "its_parts_kJ_per_mol": {"ωB97M-V electronic energy": 370.4, "spin–orbit shift": 0.0, "PBE0-D3(BJ) zero-point energy": -10.8, "heating to 298 K": -3.6}, "PBE0-D3(BJ)_entropy_at_298_K_J_per_mol_K": -137, "ωB97M-V_Gibbs_energy_at_1_bar_kJ_per_mol": {"298 K": 397, "500 K": 425, "700 K": 452}, "D3(BJ)_dispersion's_part_of_PBE0's_value_kJ_per_mol": -5.3}, "saddle_in_PBE0-D3(BJ)": {"imaginary_wavenumber_cm⁻¹": 1731, "breaking": [{"bond": "O–H", "length_Å": 1.334, "order": 0.29}, {"bond": "Se–C", "length_Å": 2.568, "order": 0.29}], "forming": [{"bond": "C–H", "length_Å": 1.301, "order": 0.49}, {"bond": "Se–O", "length_Å": 2.156, "order": 0.49}], "moving_hydrogen's_intrinsic_charge_e": 0.27, "centre's_intrinsic_charge_e": 0.35, "atoms_Å": "Se 0.000 0.000 0.000; C -0.389 2.567 0.814; C -0.008 1.276 1.512; H 0.374 2.881 0.099; H -1.340 2.476 0.282; H -0.506 3.368 1.549; H -0.752 0.980 2.248; H 0.973 1.343 1.977; C 2.529 -1.046 1.836; C 1.065 -1.408 1.865; H 2.684 0.006 1.592; H 3.060 -1.634 1.086; H 3.004 -1.234 2.804; H 0.924 -2.468 2.121; H 0.475 -0.840 2.576; O 0.295 -2.061 -0.562; H 0.606 -1.734 0.693; H -0.577 -2.465 -0.615"}}, "rates": {"method": "Transition-state theory for this one path, with no tunnelling or recrossing, for a free precursor molecule in 100 Pa of the co-reactant. It's capped where the step or its reverse would outrun the collisions of hard spheres 5 Å across. Where the two bind by over about 90 kJ/mol, most of the precursor can be held as their complex, and reacts more slowly than this. It's the forward rate alone, in the high-pressure limit, so a small molecule at a reactor's pressure can be far slower, and a surface far faster. The rates aren't checked against measurements, and an error of 10 kJ/mol changes one 8-fold at 300 °C. The methods share their entropies, whose error can be tenfold too, and isn't in the spread.", "200 °C": {"log10_of_the_rate_per_s": {"ωB97M-V": -36.5, "PBE0-D3(BJ)": -34.6, "r²SCAN-D4": -32.5, "ωB97M(2)": -37.0, "CCSD(T)": -37.3}, "spread_across_methods_in_powers_of_ten": 4.8, "in_ωB97M-V": {"set_by": "the saddle", "ΔH_kJ_per_mol": 357, "log10_of_the_prefactor_of_exp(−ΔH/RT)_per_s": 2.9}}, "300 °C": {"log10_of_the_rate_per_s": {"ωB97M-V": -29.6, "PBE0-D3(BJ)": -28.0, "r²SCAN-D4": -26.2, "ωB97M(2)": -29.9, "CCSD(T)": -30.2}, "spread_across_methods_in_powers_of_ten": 4.0, "in_ωB97M-V": {"set_by": "the saddle", "ΔH_kJ_per_mol": 358, "log10_of_the_prefactor_of_exp(−ΔH/RT)_per_s": 3.1}}, "400 °C": {"log10_of_the_rate_per_s": {"ωB97M-V": -24.7, "PBE0-D3(BJ)": -23.3, "r²SCAN-D4": -21.8, "ωB97M(2)": -25.0, "CCSD(T)": -25.2}, "spread_across_methods_in_powers_of_ten": 3.4, "in_ωB97M-V": {"set_by": "the saddle", "ΔH_kJ_per_mol": 360, "log10_of_the_prefactor_of_exp(−ΔH/RT)_per_s": 3.2}}}, "species": [{"species": "SeEt2", "name": "diethylselenium", "formula": "C4H10Se", "spin": "singlet", "starts_relaxed": {"by the learned potential": 32, "by DFT, until clearly higher": 3}, "in_PBE0-D3(BJ)": {"bonds_to_the_centre": [{"ligand": "Et", "count": 2, "distances_Å": {"Se–C": 1.952}, "bond_order": 0.99, "relaxed_force_constant_N_per_m": 246, "ligand's_intrinsic_charge_e": -0.05}], "angles_degrees": {"C–Se–C": [99]}, "centre's_charge_e": {"intrinsic": 0.11, "Bader": 0.14}, "dipole_moment_D": 1.65, "highest_filled_level_eV": -5.96, "orbital_gap_eV": 5.75, "zero_point_energy_kJ_per_mol": 346.8, "entropy_at_298_K_J_per_mol_K": 358, "strongest_harmonic_infrared_bands_[cm⁻¹,km/mol]": [[1253, 25], [3043, 56], [3077, 19], [3112, 49], [3141, 40]], "atoms_Å": "Se 0.000 0.000 0.000; C 0.065 -2.285 1.816; C 0.123 -0.775 1.788; H -0.844 -2.653 1.338; H 0.084 -2.650 2.847; H 0.918 -2.728 1.299; H 1.029 -0.396 2.261; H -0.725 -0.334 2.313; C 2.866 -0.551 -0.117; C 1.557 -0.853 -0.812; H 3.047 0.524 -0.069; H 2.877 -0.938 0.903; H 3.699 -1.016 -0.651; H 1.552 -0.469 -1.833; H 1.367 -1.925 -0.867"}}, {"species": "H2O", "name": "water", "formula": "H2O", "smiles": "O", "spin": "singlet"}, {"species": "SeEt(OH)", "name": "ethyl(hydroxo)selenium", "formula": "C2H6OSe", "spin": "singlet", "starts_relaxed": {"by the learned potential": 32, "by DFT, until clearly higher": 3}, "in_PBE0-D3(BJ)": {"bonds_to_the_centre": [{"ligand": "Et", "count": 1, "distances_Å": {"Se–C": 1.943}, "bond_order": 0.98, "relaxed_force_constant_N_per_m": 244, "ligand's_intrinsic_charge_e": -0.05}, {"ligand": "OH", "count": 1, "distances_Å": {"Se–O": 1.806}, "bond_order": 0.88, "relaxed_force_constant_N_per_m": 348, "ligand's_intrinsic_charge_e": -0.35}], "angles_degrees": {"C–Se–O": [98]}, "centre's_charge_e": {"intrinsic": 0.4, "Bader": 0.54}, "dipole_moment_D": 1.92, "highest_filled_level_eV": -6.3, "orbital_gap_eV": 5.38, "zero_point_energy_kJ_per_mol": 209.6, "entropy_at_298_K_J_per_mol_K": 330, "strongest_harmonic_infrared_bands_[cm⁻¹,km/mol]": [[365, 78], [664, 56], [1107, 47], [3047, 29], [3870, 82]], "atoms_Å": "Se 0.000 0.000 0.000; C -0.128 -2.877 0.303; C -0.183 -1.592 1.098; H -0.914 -2.896 -0.452; H -0.269 -3.740 0.959; H 0.831 -2.983 -0.205; H 0.648 -1.506 1.804; H -1.108 -1.499 1.668; O -1.452 -0.236 -1.048; H -2.172 0.245 -0.634"}}, {"species": "C2H6", "name": "ethane", "formula": "C2H6", "smiles": "CC", "spin": "singlet"}], "run_times": ["search over shapes, conformers and spins, with the learned potential OrbMol-v2, 4 runs (3 to 15 atoms): 12 to 57 s each on 4 vCPUs (AMD EPYC, Intel Xeon).", "PBE0-D3(BJ) relaxations and vibrations, in the DFT code, 4 runs (3 to 15 atoms): 7 to 179 s each on 4 vCPUs (AMD EPYC).", "single points in four functionals, with PBE0's charges and bond orders, in the DFT code, 4 runs (3 to 15 atoms): 13 to 102 s each on 4 vCPUs (AMD EPYC).", "CCSD(T) in a triple-zeta basis, and MP2 in a quadruple-zeta one, in the DFT code, 2 runs (15 to 18 atoms): 65 to 251 s each on 16 vCPUs (AMD EPYC).", "CCSD(T) in a triple-zeta basis, and MP2 in a quadruple-zeta one, in the DFT code, 2 runs (3 to 8 atoms): 3 to 8 s each on 4 vCPUs (AMD EPYC).", "CCSD(T) in a triple-zeta basis, and MP2 in a quadruple-zeta one, in the DFT code (10 atoms): 37 s on 8 vCPUs (AMD EPYC).", "search for the saddle point, with the learned potential OrbMol-v2 (18 atoms): 552 s on 4 vCPUs (AMD EPYC).", "PBE0-D3(BJ) saddle search and vibrations, in the DFT code (18 atoms): 110 s on 8 vCPUs (AMD EPYC).", "single points in four functionals, with PBE0's charges and bond orders, in the DFT code (18 atoms): 195 s on 8 vCPUs (AMD EPYC)."]}